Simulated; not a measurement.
{"material": "In(101) on BaO-ended BaZrO₃(001) (cubic perovskite structure)", "family": "metal films on oxides and halides", "design": {"metal": "In(101)", "substrate": "BaZrO3(001):BaO"}, "interface": "In(101) on BaO-ended BaZrO₃(001) (cubic perovskite structure)", "metal_structure": "body-centred tetragonal", "model": "A clean film on a clean face, at 0 K. It is strained to a common cell with at least six of its atoms to a layer, and never to a smaller one or a multiple of that, even where the two lattices match, so it usually meets the face at many different sites. The work of adhesion is the work to part them, or twice the metal's surface energy if that is less. The contact angle follows from it by the Young–Dupré equation.", "method": "r²SCAN+rVV10 with PAW at 450 eV, in the DFT code. The learned potential PET-MAD searched for the face's reconstruction and the film's placing, and DFT relaxed the lowest that it found, with the ceramic's lower half held and the film's outer layers rigid. There is no dipole correction. Each material's crystal and surface energy, and an insulator's band edges, were calculated once beforehand, and aren't among this design's timed runs.", "check_against_measurements": {"summary": "The work of adhesion was compared with published wetting, mostly read at second hand (Harding 1970, Ogino 1973, Li 1992, Gladkikh 2015, and others). Nearly all is of liquid drops, whose works were divided by 0.78, the median ratio of the liquids' measured tensions to the calculated surface energies. On 46 pairs, changes were 0.73 J/m² off, against 0.84 for predicting none, but changes of substrate alone were no better than predicting none, and Fe, Co and Ni on silica came out about 1 J/m² too low. So the least change is supported only for a change of metal. A single contact angle, fitted to all pairs, does better, at 0.60. Pairs that reacted in the laboratory were left out, though some are allowed here, such as Ti on MgO. The angle was not scored, and the height and the barrier are unchecked. Three pairs that were found later, on Y₂O₃ and BaTiO₃, were missed by 0.4 to 0.6 J/m², and leave those figures nearly as they are. Only 16 of the listed crystals were compared, so the rest are unchecked, as are films of Sb, Bi and compounds.", "properties": {"work of adhesion": {"bar": "missed, with an error in a change of 0.73 J/m² where at most 0.45 was allowed, and 73% of signs right where 80% were needed", "least_change_taken_as_resolved": "0.8 J/m²"}}, "failed": {"a work of adhesion's change between two substrates": "an error in a change of 0.68 J/m², against a bar of 0.45 and 0.60 for predicting no change"}}, "caution": "Some of these results are doubtful; see the notes after them.", "work_of_adhesion_J_per_m2": 0.68, "work_to_part_J_per_m2": 0.68, "work_to_part_before_sides_relax_J_per_m2": 0.93, "work_to_part_by_PET_MAD_J_per_m2": 0.51, "contact_angle_degrees": 72, "metal_surface_energy_J_per_m2": 0.52, "ceramic_surface_energy_mean_of_both_faces_J_per_m2": 1.36, "first_layer_above_highest_ceramic_atom_angstrom": 2.85, "first_layer_to_nearest_ceramic_atom": {"In–Ba": {"least_angstrom": 3.51, "mean_angstrom": 3.68}, "In–O": {"least_angstrom": 2.36, "mean_angstrom": 3.34}, "In–Zr": {"least_angstrom": 4.43, "mean_angstrom": 5.24}}, "area_angstrom2": 123.1, "film_principal_strains": [0.0077, -0.0109], "angle_as_laid_between_film_shortest_in_plane_bond_and_face_shortest_repeat_degrees": 45.0, "k_mesh": [4, 2, 1], "electron_barrier_with_HSE06_edges_eV": 1.11, "ceramic_HSE06_gap_on_its_mesh_eV": 4.71, "barrier_range_over_the_middle_atoms_eV": 0.64, "barrier_definition": "The bulk's HSE06 conduction edge, lined up on the electrostatic potential at the slab's middle atoms, less the slab's r²SCAN+rVV10 Fermi level. The range is the span of those atoms' line-ups. That span is between single sites of a thin, relaxed slab, and isn't the mean's error. In 101 test designs the innermost atoms alone moved the mean by at most about 0.25 eV.", "bulk_HSE06_and_r2SCAN_edges_seconds_on_16_CPUs": 10, "structure_relaxed_by_PET_MAD": {"cell_angstrom": [[4.193, 4.193, 0.0], [-16.773, 12.58, 0.0], [0.0, 0.0, 28.389]], "elements": ["Ba", "Ba", "Ba", "Ba", "Ba", "Ba", "Ba", "O", "O", "O", "O", "O", "O", "O", "Zr", "Zr", "Zr", "Zr", "Zr", "Zr", "Zr", "O", "O", "O", "O", "O", "O", "O", "O", "O", "O", "O", "O", "O", "O", "Ba", "Ba", "Ba", "Ba", "Ba", "Ba", "Ba", "O", "O", "O", "O", "O", "O", "O", "Zr", "Zr", "Zr", "Zr", "Zr", "Zr", "Zr", "O", "O", "O", "O", "O", "O", "O", "O", "O", "O", "O", "O", "O", "O", "In", "In", "In", "In", "In", "In", "In", "In", "In", "In", "In", "In", "In", "In", "In", "In", "In", "In", "In", "In", "In", "In", "In", "In", "In", "In", "In", "In", "In", "In", "In", "In", "In", "In", "In", "In", "In", "In", "In", "In", "In", "In", "In", "In", "In", "In", "In", "In", "In", "In", "In", "In"], "positions_angstrom": [[-12.582, 12.585, 11.565], [-8.39, 8.389, 11.566], [-8.392, 12.595, 11.565], [-4.183, 4.19, 11.566], [-4.19, 8.387, 11.567], [0.02, 0.021, 11.603], [0.007, 4.191, 11.566], [-10.49, 10.496, 11.724], [-6.287, 6.298, 11.725], [-6.285, 10.487, 11.725], [-2.111, 2.117, 11.722], [-2.085, 6.284, 11.723], [-10.471, 14.666, 11.721], [-14.701, 14.649, 11.735], [-10.486, 10.488, 9.63], [-6.29, 6.291, 9.632], [-6.291, 10.487, 9.633], [-2.096, 2.098, 9.634], [-2.094, 6.29, 9.63], [-10.485, 14.681, 9.634], [2.098, 2.1, 9.641], [-12.579, 10.482, 9.636], [-8.385, 6.288, 9.644], [-8.386, 10.484, 9.644], [0.001, 6.287, 9.635], [-4.191, 6.293, 9.646], [-12.581, 14.681, 9.656], [0.001, 2.095, 9.647], [-10.485, 12.581, 9.636], [-6.291, 8.389, 9.644], [-10.48, 8.389, 9.648], [-2.096, 4.196, 9.636], [-2.094, 8.388, 9.647], [-14.678, 12.581, 9.646], [2.104, 4.193, 9.661], [-12.58, 12.58, 7.491], [-8.387, 8.387, 7.491], [-8.387, 12.58, 7.491], [-4.193, 4.193, 7.491], [-4.193, 8.387, 7.491], [0.0, 0.0, 7.491], [-0.0, 4.193, 7.491], [-10.483, 10.483, 7.491], [-6.29, 6.29, 7.491], [-6.29, 10.483, 7.491], [-2.097, 2.097, 7.491], [-2.097, 6.29, 7.491], [-10.483, 14.676, 7.491], [2.097, 2.097, 7.491], [-10.483, 10.483, 5.516], [-6.29, 6.29, 5.516], [-6.29, 10.483, 5.516], [-2.096, 2.097, 5.516], [-2.096, 6.29, 5.516], [-10.483, 14.677, 5.516], [2.097, 2.097, 5.516], [-12.58, 10.483, 5.502], [-4.194, 10.483, 5.502], [-8.387, 10.483, 5.502], [-0.0, 6.29, 5.502], [-4.194, 6.29, 5.502], [-12.58, 14.676, 5.502], [-0.0, 2.097, 5.502], [-10.483, 12.58, 5.5], [-6.29, 8.386, 5.5], [-10.483, 8.386, 5.5], [-2.097, 4.193, 5.5], [-2.097, 8.386, 5.5], [-14.677, 12.58, 5.5], [2.096, 4.193, 5.5], [-6.286, 10.489, 14.04], [-2.088, 10.486, 14.039], [-8.378, 12.62, 15.08], [-4.195, 12.589, 15.09], [-10.57, 14.729, 14.057], [-6.296, 14.72, 14.036], [-10.376, 18.939, 14.073], [-12.648, 12.586, 15.095], [-14.635, 18.804, 14.057], [-16.717, 16.669, 15.091], [-16.737, 20.979, 15.081], [-18.809, 18.844, 14.04], [-4.172, 8.374, 15.091], [-5.903, 7.734, 17.48], [-2.278, 8.832, 17.45], [-7.896, 10.268, 17.452], [-4.802, 10.834, 17.474], [-10.355, 12.321, 17.426], [-6.785, 13.419, 17.511], [-12.481, 14.679, 17.387], [-9.408, 15.376, 17.549], [-14.625, 16.834, 17.388], [-11.49, 17.829, 17.154], [-16.975, 18.967, 17.413], [-13.932, 19.919, 17.549], [-20.078, 18.341, 17.517], [-3.716, 9.81, 20.19], [-0.49, 10.777, 20.19], [-5.974, 12.067, 20.19], [-2.748, 13.035, 20.19], [-8.231, 14.325, 20.19], [-9.199, 11.1, 20.19], [-10.489, 16.583, 20.19], [-11.457, 13.358, 20.19], [-12.747, 18.841, 20.19], [-13.715, 15.616, 20.19], [-15.005, 21.099, 20.19], [-15.973, 17.874, 20.19], [-18.231, 20.131, 20.19], [-5.679, 10.104, 22.889], [-2.454, 11.072, 22.889], [-7.937, 12.362, 22.889], [-4.712, 13.329, 22.889], [-10.195, 14.62, 22.889], [-6.969, 15.587, 22.889], [-12.453, 16.878, 22.889], [-9.227, 17.845, 22.889], [-14.711, 19.136, 22.889], [-15.678, 15.91, 22.889], [-16.969, 21.393, 22.889], [-17.936, 18.168, 22.889], [-3.421, 7.846, 22.889]]}, "structure_relaxed_by_DFT": {"cell_angstrom": [[4.193, 4.193, 0.0], [-16.773, 12.58, 0.0], [0.0, 0.0, 28.389]], "elements": ["Ba", "Ba", "Ba", "Ba", "Ba", "Ba", "Ba", "O", "O", "O", "O", "O", "O", "O", "Zr", "Zr", "Zr", "Zr", "Zr", "Zr", "Zr", "O", "O", "O", "O", "O", "O", "O", "O", "O", "O", "O", "O", "O", "O", "Ba", "Ba", "Ba", "Ba", "Ba", "Ba", "Ba", "O", "O", "O", "O", "O", "O", "O", "Zr", "Zr", "Zr", "Zr", "Zr", "Zr", "Zr", "O", "O", "O", "O", "O", "O", "O", "O", "O", "O", "O", "O", "O", "O", "In", "In", "In", "In", "In", "In", "In", "In", "In", "In", "In", "In", "In", "In", "In", "In", "In", "In", "In", "In", "In", "In", "In", "In", "In", "In", "In", "In", "In", "In", "In", "In", "In", "In", "In", "In", "In", "In", "In", "In", "In", "In", "In", "In", "In", "In", "In", "In", "In", "In", "In", "In"], "positions_angstrom": [[-12.586, 12.582, 11.579], [-8.384, 8.395, 11.586], [-8.394, 12.593, 11.582], [-4.182, 4.193, 11.58], [-4.186, 8.388, 11.585], [0.022, 0.031, 11.611], [0.008, 4.188, 11.576], [-10.499, 10.48, 11.706], [-6.281, 6.289, 11.708], [-6.296, 10.49, 11.709], [-2.105, 2.123, 11.7], [-2.096, 6.268, 11.707], [-10.464, 14.671, 11.699], [-14.705, 14.639, 11.704], [-10.485, 10.485, 9.64], [-6.288, 6.292, 9.645], [-6.29, 10.486, 9.646], [-2.094, 2.099, 9.64], [-2.094, 6.289, 9.64], [-10.483, 14.679, 9.641], [2.101, 2.099, 9.643], [-12.58, 10.485, 9.618], [-8.386, 6.293, 9.634], [-8.388, 10.483, 9.631], [0.001, 6.289, 9.622], [-4.191, 6.291, 9.626], [-12.58, 14.683, 9.641], [0.001, 2.098, 9.626], [-10.485, 12.58, 9.624], [-6.287, 8.388, 9.632], [-10.484, 8.388, 9.625], [-2.095, 4.194, 9.613], [-2.097, 8.386, 9.634], [-14.678, 12.581, 9.623], [2.104, 4.194, 9.645], [-12.58, 12.58, 7.491], [-8.387, 8.387, 7.491], [-8.387, 12.58, 7.491], [-4.193, 4.193, 7.491], [-4.193, 8.387, 7.491], [0.0, 0.0, 7.491], [0.0, 4.193, 7.491], [-10.483, 10.483, 7.491], [-6.29, 6.29, 7.491], [-6.29, 10.483, 7.491], [-2.097, 2.097, 7.491], [-2.097, 6.29, 7.491], [-10.483, 14.676, 7.491], [2.097, 2.097, 7.491], [-10.483, 10.483, 5.516], [-6.29, 6.29, 5.516], [-6.29, 10.483, 5.516], [-2.096, 2.097, 5.516], [-2.096, 6.29, 5.516], [-10.483, 14.677, 5.516], [2.097, 2.097, 5.516], [-12.58, 10.483, 5.502], [-4.194, 10.483, 5.502], [-8.387, 10.483, 5.502], [-0.0, 6.29, 5.502], [-4.194, 6.29, 5.502], [-12.58, 14.676, 5.502], [-0.0, 2.097, 5.502], [-10.483, 12.58, 5.5], [-6.29, 8.386, 5.5], [-10.483, 8.386, 5.5], [-2.097, 4.193, 5.5], [-2.097, 8.386, 5.5], [-14.677, 12.58, 5.5], [2.096, 4.193, 5.5], [-6.271, 10.528, 14.088], [-2.067, 10.512, 14.082], [-8.453, 12.665, 15.115], [-4.194, 12.658, 15.128], [-10.615, 14.783, 14.084], [-6.329, 14.717, 14.067], [-10.343, 18.958, 14.09], [-12.687, 12.614, 15.09], [-14.612, 18.817, 14.089], [-16.641, 16.662, 15.08], [-16.733, 20.957, 15.106], [-18.785, 18.816, 14.072], [-4.087, 8.38, 15.124], [-5.94, 7.829, 17.424], [-2.102, 8.916, 17.421], [-7.81, 10.435, 17.43], [-4.691, 10.782, 17.418], [-10.419, 12.322, 17.416], [-6.618, 13.428, 17.427], [-12.438, 14.754, 17.365], [-9.354, 15.296, 17.481], [-14.529, 16.906, 17.354], [-11.424, 17.852, 17.198], [-16.927, 18.952, 17.411], [-13.945, 19.978, 17.475], [-20.018, 18.493, 17.442], [-3.75, 9.779, 20.073], [-0.525, 10.747, 20.073], [-6.008, 12.037, 20.073], [-2.783, 13.005, 20.073], [-8.266, 14.295, 20.073], [-9.234, 11.069, 20.073], [-10.524, 16.553, 20.073], [-11.492, 13.327, 20.073], [-12.782, 18.811, 20.073], [-13.75, 15.585, 20.073], [-15.04, 21.069, 20.073], [-16.008, 17.843, 20.073], [-18.265, 20.101, 20.073], [-5.714, 10.073, 22.773], [-2.488, 11.041, 22.773], [-7.972, 12.331, 22.773], [-4.746, 13.299, 22.773], [-10.23, 14.589, 22.773], [-7.004, 15.557, 22.773], [-12.488, 16.847, 22.773], [-9.262, 17.815, 22.773], [-14.746, 19.105, 22.773], [-15.713, 15.879, 22.773], [-17.004, 21.363, 22.773], [-17.971, 18.137, 22.773], [-3.456, 7.815, 22.773]]}, "notes_on_the_results": {"warnings": ["The first layer's atoms have moved sideways against one another by 1.2 Å in rms, so that layer has turned or rearranged under the rest of the film, and the results are for that structure. In PET-MAD this placing takes 0.51 J/m² to part, against a median of 0.50 for all 16.", "Relaxed from where they part, the two sides would give 0.78 J/m². The work to part is less, since a side lies lower when it's relaxed as it was first made."]}, "run_times": ["search of a film's placings with PET-MAD (122 atoms): 134 s on 16 vCPUs (Intel Xeon).", "r²SCAN+rVV10 relaxation of a slab, 5 runs (52 to 122 atoms): 40 to 640 s each on 16 vCPUs (AMD EPYC, Intel Xeon).", "r²SCAN+rVV10 levels of a slab (122 atoms): 125 s on 16 vCPUs (Intel Xeon)."]}